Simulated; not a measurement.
{"formula": "CuZn3InS5", "space_group": "P1", "property": "point defect", "of": {"defect": "Cu vacancy", "site": ["Cu", "1a", 0, 0, 0]}, "method": {"name": "DD-RSH-CAM supercell at one k-point, with the atoms held where r²SCAN left them after a search in PBEsol, and corrected for its size", "program": "VASP 6.6.1, with our DFT code for the band gap and the permittivities, and pydefect 0.10.1 for the correction"}, "notes": ["The remaining notes are on the crystal's structure and ground state.", "r²SCAN puts Cu's and Ag's filled d levels too high, so such a compound's gap is typically 0.6 to 1.1 eV too narrow, and can close."], "structure": {"cell": {"a": 6.321, "b": 6.658, "c": 10.172, "alpha": 109.11, "beta": 90.02, "gamma": 89.97}, "sites": [["Cu", "1a", 0, 0, 0], ["Cu", "1a", 0.4993, 0.8712, 0.3973], ["Zn", "1a", 0.0033, 0.2028, 0.4015], ["Zn", "1a", 0.4972, 0.265, 0.2067], ["Zn", "1a", 0.496, 0.4629, 0.5892], ["Zn", "1a", 0.4987, 0.6697, 0.0017], ["Zn", "1a", 0.9903, 0.4022, 0.7944], ["Zn", "1a", 0.9972, 0.7995, 0.598], ["In", "1a", 0.499, 0.0616, 0.7994], ["In", "1a", 0.9978, 0.5984, 0.1997], ["S", "1a", 0.3627, 0.9988, 0.0099], ["S", "1a", 0.3657, 0.4143, 0.7971], ["S", "1a", 0.3674, 0.7907, 0.5868], ["S", "1a", 0.3694, 0.1957, 0.3999], ["S", "1a", 0.3907, 0.6001, 0.2006], ["S", "1a", 0.8624, 0.88, 0.4077], ["S", "1a", 0.8675, 0.2478, 0.1984], ["S", "1a", 0.8677, 0.6714, 0.9895], ["S", "1a", 0.8672, 0.4698, 0.5974], ["S", "1a", 0.8913, 0.0678, 0.8014]], "relaxed_in": "r²SCAN", "starting_structure": "a calculated one from the Materials Project"}, "values": {"host_band_gap_eV": 2.89, "stable_charges": [0, -1], "transition_levels": [{"charges": "0/-1", "above_valence_band_eV": 1.21, "below_conduction_band_eV": 1.68}]}, "ground_state": {"method": "r²SCAN", "program": "our DFT code", "energy_above_hull_meV_per_atom": 11, "magnetic_order": "none"}, "notes_on_the_results": {"notes": ["Charges from +1 to −1 were calculated, in a supercell of 80 atoms whose images lie 12.0 Å apart. There, at one mean-value k-point, away from Γ, VASP relaxed seven defect structures with PBEsol, and then, with r²SCAN, the best at each charge that the defect held. A relaxation stops, often at its first step in the second functional, once it is predicted to gain under 4 meV more in the first or 8 meV in the second, and that gain is counted. One that runs out of steps may have up to 50 meV left. The size correction (after Kumagai and Oba) uses a static permittivity of 8.9 to 9.6 by axis. Of two sites it is on the one that is lowest at a charge of −1, by 0.13 eV in PBEsol. Its other charges were started only there, and on another site its levels may differ.", "VASP then ran DD-RSH-CAM on two of the defect's structures and on the perfect cell, with the atoms held. Those are the states that were stable in r²SCAN or might become so, and the hybrid hasn't tested any other charge. The valence-band top is the perfect cell's highest level, moved by r²SCAN's step from its k-point to the true top, and the gap of 2.9 eV is DD-RSH-CAM's by our DFT code. DD-RSH-CAM's share of exact exchange falls from 100% at short range to 16% at long range, which is the inverse of the crystal's electronic permittivity, and is half way between at 0.4 Å. In our tests DD-RSH-CAM gives Cu₂O its measured gap, but makes those of CuCl, CuBr and CuI 0.5 to 0.8 eV too wide.", "As the Fermi level rises through the gap, the defect's charge goes from 0 to −1. (0/−1) lies 1.21 eV above the valence-band top and 1.68 eV below the conduction-band bottom. No positive state was found to be stable in the gap.", "Counting from the valence-band top, the study from r²SCAN's energies, in HSE06's gap of 2.2 eV, has (0/−1) shallow, about 0.14 eV from the valence-band top by a hydrogen-like model.", "At a charge of −1, its 4 nearest S (at first 2.31 Å away) move about 0.05 Å inwards. At a charge of 0, with one unpaired electron and 92% of the atoms' spin on one Cu, its 4 nearest S (at first 2.31 Å away) move about 0.05 Å inwards."], "on_the_method": {"known_error": "This sort of defect wasn't checked systematically, but donors' levels deeper than 0.1 eV were 0.4 eV from measured ones on average, and anion vacancies' 0.2 eV."}}, "run_times": {"this_property": ["Our DFT code, r²SCAN DFPT permittivity and Born charges with their ground state (20 atoms, 60 k-points, further k-points of its own for the field's response): 3.7 min on 16 vCPUs (AMD EPYC).", "Our DFT code, RPA@r²SCAN dielectric matrix at one q-point with its ground state (20 atoms, 2 k-points, 1,687 empty bands, 150 eV screening cutoff): 49 s on 16 vCPUs (Intel Xeon).", "Our DFT code, DD-RSH-CAM single point (20 atoms, 36 k-points): 4.5 min on 32 vCPUs (AMD EPYC).", "Our DFT code, r²SCAN single point (20 atoms, 24 k-points): 15 s on 4 vCPUs (AMD EPYC 9R45).", "Our DFT code, HSE06 single point (20 atoms, 36 k-points): 3.3 min on 32 vCPUs (AMD EPYC).", "Our DFT code, r²SCAN single point with band energies (20 atoms, 75 k-points, bands at 4 k-points): 21 s on 16 vCPUs (AMD EPYC).", "Our DFT code, r²SCAN DFPT Γ-point phonons, permittivity and Born charges with their ground state (20 atoms, 60 k-points, further k-points of its own for the field's response): 7.4 min on 16 vCPUs (AMD EPYC).", "pydefect, finite-size charge corrections, 7 runs: 2 to 3 s each on 4 vCPUs (AMD EPYC), summing to 16 s.", "Its runs, timed or not, include those on the perfect crystal, and the semilocal search for the defect's structures."]}}